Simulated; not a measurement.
{"formula": "ZrRh3B", "space_group": "Pm-3m", "property": "core-level shift in X-ray photoemission", "of": {"line": "Rh 3d", "reference": "rhodium, in space group 225"}, "method": {"name": "r²SCAN without spin–orbit coupling, with a core electron taken out of one atom in a supercell of 40 atoms, and the valence electrons relaxed (ΔSCF). Our own script subtracts the reference crystal's result", "program": "VASP 6.6.1", "known_error": "In our tests on 43 lines of metals it missed the measured shifts by 0.3 eV on average, and Pd's and Pt's in intermetallics were about 0.6 too high."}, "notes": ["A positive shift is a higher binding energy than the reference's. The initial-state part is from the level's depth in the ground state, and the screening part is positive where the hole is screened less well than in the reference. Satellites, vibrations and surfaces are left out.", "The level's depth is from the crystal's own cell, and the screening part from two runs of the supercell with the same settings, with the hole and without. There the hole's atom is a species of its own, and the others may have softer PAW files.", "The reference was calculated at its measured structure."], "caution": "Some of these results are doubtful; see the notes after them.", "values": {"binding_energy_from_the_fermi_level_eV": 307.56, "binding_energy_shift_eV": 0.36, "initial_state_part_eV": 0.04, "screening_part_eV": 0.32, "counted_from": "the Fermi level", "reference_counted_from": "the Fermi level"}, "structure": {"cell": {"a": 4.11}, "sites": [["Zr", "1a", 0, 0, 0], ["Rh", "3c", 0, 0.5, 0.5], ["B", "1b", 0.5, 0.5, 0.5]], "relaxed_in": "r²SCAN", "starting_structure": "a calculated one from the Materials Project"}, "ground_state": {"method": "r²SCAN", "program": "our DFT code", "energy_above_hull_meV_per_atom": 36, "magnetic_order": "none"}, "notes_on_the_results": {"notes": ["The crystal has too few states at the Fermi level to take the hole's electron, so the supercell is left charged, with no correction for that. The energies may be too low by 0.1 to 0.3 eV."]}, "run_times": {"this_property": ["VASP, r²SCAN ground state with its core levels, 2 runs: 19 s (1 atom, 25×25×25 k-mesh) and 23 s (5 atoms, 1,372 k-points) on 16 vCPUs (AMD EPYC).", "VASP, r²SCAN ΔSCF core-level binding energy from a ground state and a core-hole run, 3 runs: from 6.9 min to 7.4 min (both of those: 40 atoms, 54 k-points) on 16 vCPUs, summing to 21 min.", "Together these used 5.8 vCPU-hours.", "Its runs, timed or not, include those on its reference."]}}